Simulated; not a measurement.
{"formula": "Tl2CeSmS4", "space_group": "P2/m", "property": "refractive index and optical absorption", "method": {"name": "r²SCAN+rVV10 by independent particles, moved to HSE06's gap, without excitons, local fields, phonons or spin–orbit coupling", "program": "our DFT code", "known_error": "We have no test on magnets or with 4f electrons held in the core, and in our tests on 54 other crystals with direct gaps over 1.2 eV, it missed the refractive index measured below the gap by 3% on average."}, "notes": ["Spin–orbit coupling, which is left out, splits a partly filled f shell, and may change the gap and this spectrum markedly.", "The onsets share the error of HSE06's gap. We have no test on such magnets, and in our tests on 44 magnetic insulators of 3d metals HSE06 missed the measured gap by 0.7 eV on average.", "Coordinates of k are in the reciprocal axes of the conventional cell.", "The remaining notes are on the crystal's structure and ground state.", "Sm is calculated as trivalent, with its 4f electrons held in the core, so their moment and levels are left out. Its PAW file is pslibrary's, regenerated with an added f projector that was set by agreement with VASP.", "r²SCAN leaves the 4f electron of trivalent Ce at the Fermi level, which can make an insulator a metal. A partly filled 4f shell has several states in r²SCAN, and a calculation can end in one that is up to 0.1 eV per atom above the lowest. Sm's empty 4f level may really lie below the conduction band, and narrow the gap.", "Beside the open 4f shell of trivalent Ce, Eu or Yb, the gap in r²SCAN+rVV10 usually opens at the 4f levels, and was 4 to 8 times too narrow in our tests on five oxides.", "r²SCAN+rVV10 can choose the wrong magnetic order, or give one to a crystal that really has none."], "caution": "Some of these results are doubtful; see the notes after them.", "structure": {"cell": {"a": 7.17, "b": 4.137, "c": 7.786, "beta": 107.83}, "sites": [["Tl", "1a", 0, 0, 0], ["Tl", "1e", 0.5, 0.5, 0], ["Ce", "1f", 0, 0.5, 0.5], ["Sm", "1g", 0.5, 0, 0.5], ["S", "2m", 0.2399, 0, 0.7061], ["S", "2n", 0.2693, 0.5, 0.2952]], "relaxed_in": "r²SCAN+rVV10", "starting_structure": "a calculated one from the Alexandria database"}, "values": {"refractive_index_at_long_wavelengths": 2.39, "electronic_permittivity": 5.71, "refractive_index_at_589_nm": 2.5, "refractive_index_at_589_nm_by_polarisation": {"along a": 2.49, "along b": 2.49, "perpendicular to the ab plane": 2.5}, "birefringence_at_long_wavelengths": 0.016, "birefringence_at_589_nm": 0.011, "abbe_number": null, "onset_of_direct_absorption_at_1_per_μm_eV": 2.57, "onset_above_band_gap_eV": 0.27, "onset_of_direct_absorption_at_10_per_μm_eV": 4.81, "direct_absorption_at_589_nm_per_μm": 0, "efficiency_of_an_ideal_solar_cell_0.5_μm_thick_by_direct_absorption_percent": 7.8}, "ground_state": {"method": "r²SCAN+rVV10", "program": "our DFT code", "energy_above_hull_meV_per_atom": 1, "magnetic_order_without_the_4f_moments_of_Sm": "ferromagnetic", "kind_of_order_is_decided_in_this_method": false}, "notes_on_the_results": {"notes": ["Every transition is moved up by 1.64 eV, which makes the least direct gap 2.46 eV, as in HSE06. The band gap in HSE06 is 2.30 eV, and without a phonon or the flip of a spin nothing is absorbed between the two.", "The transition across r²SCAN+rVV10's least direct gap, at the zone-boundary point k = (0, 0.5, 0.5), is forbidden or nearly so: its Kane energy 2|p|²/m is under 0.01 eV. The first transition at that point whose mean Kane energy is 1 eV or more lies 2.62 eV higher.", "Some polarisation reaches 1 per μm at 2.51 eV, and each has done so by 3.10 eV. But they don't all reach it at once until 4.29 eV.", "Up to 9 eV, the mean ε₂, smoothed by 0.1 eV, has peaks of 0.34 at 2.7 eV and 13 at 6.1 eV.", "The mean index rises by 0.1180 from 656 to 486 nm, for an Abbe number of 12.7, which doesn't count, since the crystal absorbs at or near those wavelengths.", "Sunlight (AM1.5G) offers 8.9 mA/cm² above the band gap of 2.30 eV, of which a film 500 nm thick on a mirror, with no reflection at its front, absorbs 4.3 by direct transitions. With only the radiative loss of a perfect absorber with that gap, a film's efficiency would be 7.8%. That is as uncertain as the absorption near the edge.", "The shift exceeds the gap that it corrects, so the strength of the absorption near the edge is uncertain. Where that absorption is strong, the index is uncertain too, even at long wavelengths. In a magnet one shift for all transitions is crude, and those within an ion's own shell, which colour many such crystals, are missing. With Tl, spin–orbit coupling could lower the edge by anything from almost nothing to about 1.2 eV, and no value from this spectrum is corrected for that. If p, d or f levels of Tl form a band edge, spin–orbit coupling mixes them, which can brighten a weak or forbidden transition, though not one that parity forbids, and can shrink the spread between polarisations. The 4f electrons of Sm are held in the core, so every transition from or to them is missing, and the real crystal can absorb light below these onsets. r²SCAN+rVV10 misplaces the f levels of Ce, so the transitions from or to them are unreliable.", "The remaining notes are on the crystal's structure and ground state.", "The magnetic order is undecided, since the lowest states are too close to rank with confidence.", "The magnetic order is in doubt, since the runs that ranked the orders may have filled the orbitals differently."]}, "run_times": {"this_property": ["Our DFT code, HSE06 single point with band energies (8 atoms, 45 k-points, bands at 9 k-points, spin-polarised): 5.3 min on 16 vCPUs (Intel Xeon).", "Our DFT code, r²SCAN+rVV10 single point with independent-particle optics, 2 runs (8 atoms, 168 k-points, spin-polarised): 42 s (1 k-point for the optics, 30 empty bands) and 87 s (57 empty bands, k·p interpolation between the k-points) on 16 vCPUs.", "Together these used 2.0 vCPU-hours."]}}